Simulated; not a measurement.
{"formula": "Eu(SCN)2", "space_group": "C2/c", "property": "magnetic ground state among collinear orders", "method": {"name": "r²SCAN", "program": "dft", "known_error": "On compounds whose moments are Eu's in our tests, it told rightly whether a magnet has a net moment or is an antiferromagnet in 40 of 65, gave a net moment to 25 of the 51 antiferromagnets, and gave moments to all 6 that have no magnetic order. Its competing phases and elements may have used any of our builds. Put on one zero, their energies agreed within 0.13 meV per atom in nine of ten, but about one magnetic run in fifty ended in another state."}, "notes": ["The moments are spins alone, and a site's is that within a sphere whose radius is about 0.4 of its atom's shortest bond.", "r²SCAN can make the volume of a compound of divalent Eu 5% too small.", "r²SCAN puts europium's filled 4f states too high, so the real gap may be much wider than r²SCAN's."], "caution": "Some of these results are doubtful; see the notes after them.", "values": {"magnetic_order": "ferromagnetic", "kind_of_order_is_decided_in_this_method": true, "net_moment_μB_per_formula_unit": 7.0, "magnetisation_T": 0.63, "site_moments_μB": {"Eu": 6.77}, "list_of_orders": [{"order": "parallel spins", "energy_meV_per_magnetic_atom": 0}, {"order": "spins opposed in none of the Eu–Eu pairs at 4.20 Å, half at 5.90 Å and none at 6.55 Å", "energy_meV_per_magnetic_atom": 1.3}, {"order": "spins opposed in half of the Eu–Eu pairs at 4.20 Å, none at 5.90 Å and none at 6.55 Å", "energy_meV_per_magnetic_atom": 1.9}, {"order": "spins opposed in none of the Eu–Eu pairs at 4.20 Å, all at 5.90 Å and none at 6.55 Å", "energy_meV_per_magnetic_atom": 2.5}]}, "structure": {"cell": {"a": 9.819, "b": 6.549, "c": 8.029, "beta": 90.67}, "sites": [["Eu", "4e", 0, 0.0933, 0.25], ["C", "8f", 0.1178, 0.361, 0.8963], ["N", "8f", 0.0579, 0.2183, 0.9477], ["S", "8f", 0.2021, 0.4467, 0.3228]], "relaxed_in": "r²SCAN", "starting_structure": "a measured one from the Crystallography Open Database"}, "ground_state": {"method": "r²SCAN", "program": "dft", "energy_above_hull_meV_per_atom": 199}, "notes_on_the_results": {"notes": ["By their coarse meshes of k-points, the list's energies can be several meV off.", "The pairs that S bridges at over 140° are Eu–S–Eu at 5.90 Å (142°).", "This is the lowest state found from 11 collinear starts. The list's distances and energies, per Eu, are from rougher runs with fewer k-points, on the structure relaxed from parallel spins. With the full k-points, and relaxed only where that promised a gain, the best other state of short period (spins opposed in half of the pairs at 4.20 Å, none at 5.90 Å and none at 6.55 Å) lies 1.9 meV per Eu higher. An order that turns over less often, as with two layers up and two down, or unevenly, as with one spin in four, lies closer to parallel spins, at +1.3 meV per Eu with the full k-points, but isn't counted as the best other state. The list leaves out further states, from +2.6 up."]}}